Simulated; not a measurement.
{"formula": "Ni", "space_group": "I4/mmm", "property": "magnetic ground state among collinear orders", "method": {"name": "r²SCAN", "program": "dft", "known_error": "On metals of V to Ni other than oxides and halides in our tests, it told rightly whether a magnet has a net moment or is an antiferromagnet in 82 of 96, made strong magnets' net moments 14% too large on average, and gave moments to 13 of 22 that have no magnetic order. Its competing phases and elements may have used any of our builds. Put on one zero, their energies agreed within 0.13 meV per atom in nine of ten, but about one magnetic run in fifty ended in another state."}, "notes": ["The moments are spins alone, and a site's is that within a sphere whose radius is about 0.4 of its atom's shortest bond.", "Moments that are too large can reverse the polarisation's sign, as they do in iron.", "In our tests r²SCAN made most magnetic metals' net moments too large, a few by over half. A weak moment can be several times too large, and even a large one may not be real."], "caution": "Some of these results are doubtful; see the notes after them.", "structure": {"cell": {"a": 2.92, "c": 2.491}, "sites": [["Ni", "2a", 0, 0, 0]], "relaxed_in": "r²SCAN", "starting_structure": "a calculated one from the Alexandria database"}, "values": {"magnetic_order": "ferromagnetic", "kind_of_order_is_decided_in_this_method": true, "net_moment_μB_per_formula_unit": 0.69, "magnetisation_T": 0.75, "site_moments_μB": {"Ni": 0.75}, "spin_polarisation_at_fermi_level_percent": -72, "list_of_orders": [{"order": "parallel spins", "energy_meV_per_magnetic_atom": 0}, {"order": "spins opposed in 1/4 of the Ni–Ni pairs at 2.41 Å, none at 2.49 Å and half at 2.92 Å", "energy_meV_per_magnetic_atom": 51}, {"order": "spins opposed in half of the Ni–Ni pairs at 2.41 Å, none at 2.49 Å and all at 2.92 Å (0.5 μB on Ni)", "energy_meV_per_magnetic_atom": 70}, {"order": "spins opposed in half of the Ni–Ni pairs at 2.41 Å, all at 2.49 Å and none at 2.92 Å (0.5 μB on Ni)", "energy_meV_per_magnetic_atom": 76}, {"order": "spins opposed in all of the Ni–Ni pairs at 2.41 Å, none at 2.49 Å and none at 2.92 Å (0.2 μB on Ni)", "energy_meV_per_magnetic_atom": 85}]}, "measured": ["Measured on Ni (Fm-3m): ordered moment 0.62 μB (for Ni, neutron scattering).", "Measured on Ni (fcc, Fm-3m): ordered moment 0.6 μB (for Ni, 0 K, neutron diffraction).", "Measured on Ni (Fm-3m): saturation magnetisation 0.609 T (300 K).", "Measured on Ni (Fm-3m): saturation magnetisation 0.608 T (288 K).", "Measured on Ni (Fm-3m): saturation magnetisation 0.641 T (0 K).", "Measured on Ni (Fm-3m): saturation moment per atom 0.6 μB (bulk).", "Measured on Ni (fcc, Fm-3m): saturation moment per atom 0.62 μB.", "Measured on Ni (fcc, Fm-3m): saturation moment per atom 0.61 μB (0 K)."], "ground_state": {"method": "r²SCAN", "program": "dft", "energy_above_hull_meV_per_atom": 90}, "notes_on_the_results": {"notes": ["By their coarse meshes of k-points, the list's energies can be several meV off.", "The polarisation is averaged over about 0.1 eV, and is negative since it favours the minority spin.", "In a separate calculation of its elastic constants at 0 K, a strain lowered the structure's energy, so it came out mechanically unstable. These values are for it undistorted.", "The crystal lies 90 meV per atom above another structure of this formula, a measured one (COD 9013024) in space group Fm-3m.", "This is the lowest state found from eight collinear starts. The list's distances and energies, per Ni, are from rougher runs with fewer k-points, on the structure relaxed from parallel spins. With the two compared states relaxed and with the full k-points, the best other state of short period (spins opposed in half of the pairs at 2.41 Å, none at 2.49 Å and all at 2.92 Å) lies 68 meV per Ni higher. An order that turns over less often, as with two layers up and two down, or unevenly, as with one spin in four, lies closer to parallel spins, at +51 meV per Ni in the rougher runs, but isn't counted as the best other state. The list leaves out further states, from +84 up."]}}